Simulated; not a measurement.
{"formula": "BiU3N4", "space_group": "P4/mmm", "property": "relaxed structure and formation energy", "method": {"name": "r²SCAN", "program": "dft", "known_error": "On compounds of Pa to Cm in our tests, with or without rVV10, it missed over 50 measured formation enthalpies by 0.07 to 0.08 eV per atom and 147 volumes by 2.2% on average. Its competing phases and elements may have used any of our builds. Put on one zero, their energies agreed within 0.13 meV per atom in nine of ten, but about one magnetic run in fifty ended in another state."}, "notes": ["A learned potential took the relaxation's first steps, and DFT finished it. No distortion of lower symmetry was looked for, except any that an order of spins or orbitals brings, so the crystal may be unstable against one.", "The values with spin–orbit coupling rest on a further run, with no atom moved and the spins started along c. All the others leave it out. With Pa to Cm we haven't tested the coupling's effect on the formation energy against measurement, and it can differ much between functionals and between programs.", "The hull is built from a list of measured and predicted phases of these elements, in the same method. Most of those were relaxed by a learned potential and then loosely by DFT, which in a few left the potential's cell as it was.", "In our tests the cohesive energies of Th to Cm missed by up to 1 eV per atom.", "Without spin–orbit coupling, which lowers free atoms of Tl, Pb, Bi and Po, the cohesive energy is too high.", "The states at the Fermi level are averaged over about 0.1 eV.", "A label such as U1 counts that element's sites, in the structure's order.", "The formation energy is relative to rhombohedral Bi, α-U and N₂ molecules.", "Our list of phases has no other structure of this formula, so none was compared.", "A partly filled 5f shell has several states in r²SCAN, and a calculation can end in one that is up to 0.1 eV per atom above the lowest, with another gap and another ranking of the magnetic orders. In our tests, r²SCAN's volumes for metals with moments on uranium ran from 4% too small to 7% too large. In our tests against measurement, r²SCAN bound U₂N₃ too strongly, by 0.12 to 0.15 eV per atom, though it had UN's formation energy right.", "The moments on uranium are the spins alone, without the orbital moment, which opposes the spin and is usually as large or larger. The real moments on uranium, and their order, may be quite different, and in many such metals they vanish.", "Uranium has no stable isotope, so this crystal is radioactive.", "DFT can miss strong correlation in the 5f bands of uranium, so the real states at the Fermi level may be quite different.", "r²SCAN can give a metal moments that are too large, or that the real one lacks, and can choose the wrong order."], "caution": "Some of these results are doubtful; see the notes after them.", "values": {"formation_energy_eV_per_atom": -1.497, "energy_above_hull_meV_per_atom": 0, "cohesive_energy_eV_per_atom": 6.23, "band_gap_eV": 0.0, "states_at_fermi_level_per_eV_per_atom": 0.33, "unenhanced_sommerfeld_coefficient_mJ_per_K2_per_mol_of_atoms": 0.77, "density_g_per_cm3": 11.94, "volume_Å3_per_atom": 17.02, "magnetic_order": "ferrimagnetic", "kind_of_order_is_decided_in_this_method": false, "net_moment_μB_per_formula_unit": 1.01, "formation_energy_with_spin_orbit_eV_per_atom": -1.564, "band_gap_with_spin_orbit_eV": 0.0, "states_at_fermi_level_with_spin_orbit_per_eV_per_atom": 0.46, "dimensions_of_bonding": 3, "is_polar": false, "nearest_neighbours_Å": {"U–N": 2.19, "Bi–U": 3.48}, "neighbours": {"Bi": "8 U at 3.48 Å", "U1": "8 N at 2.36 Å and 8 U at 3.64 Å [UN₈ cube]", "U2": "4 N at 2.19 Å, 4 Bi at 3.48 Å and 4 U at 3.64 Å", "N": "4 U (2 at 2.19 and 2 at 2.36 Å)"}, "shortest_distances_of_other_pairs_Å": {"Bi–Bi": 3.85}, "lowest_mixture_of_other_formulas": [{"formula": "BiU2N2", "space_group": "I4/mmm", "share_of_atoms": 0.521, "formation_energy_eV_per_atom": -1.408, "structure_is_from": "the Materials Project"}, {"formula": "U4N7", "space_group": "I4cm", "share_of_atoms": 0.458, "formation_energy_eV_per_atom": -1.659, "structure_is_from": "the Materials Project"}, {"formula": "Bi", "share_of_atoms": 0.021}], "energy_above_that_mixture_meV_per_atom": -3}, "structure": {"cell": {"a": 3.847, "c": 9.198}, "sites": [["Bi", "1a", 0, 0, 0], ["U", "1b", 0, 0, 0.5], ["U", "2h", 0.5, 0.5, 0.2363], ["N", "4i", 0, 0.5, 0.3506]], "relaxed_in": "r²SCAN", "before_relaxation": {"source": "a calculated one from the Alexandria database", "space_group": "P4/mmm", "cell": {"a": 3.842, "c": 9.089}, "sites": [["Bi", "1a", 0, 0, 0], ["U", "1b", 0, 0, 0.5], ["U", "2h", 0.5, 0.5, 0.2336], ["N", "4i", 0, 0.5, 0.3486]]}}, "notes_on_the_results": {"notes": ["Through its 8 N, U1 shares edges with 12 U. Through its 4 N, U2 shares edges with 4 U, and corners with 4 U (U–N–U 123°). That count leaves out Bi.", "The relaxed crystal is itself among the listed phases, one from Alexandria.", "The magnetic order is undecided, since the lowest states are too close to rank with confidence."]}, "run_times": {"relaxation_and_ground_state": ["The learned potential PET-OMat, first guess at the structure, which DFT may not use (8 atoms): 8 s on 4 vCPUs (Intel Xeon).", "r²SCAN single point, 7 runs (spin-polarised): from 34 s (8 atoms, 72 k-points) to 2.6 min (16 atoms, 128 k-points, light settings) on 4 vCPUs (Intel Xeon), summing to 12 min.", "r²SCAN single point (8 atoms, 1,024 k-points, spin-polarised): 45 s on 16 vCPUs (Intel Xeon).", "r²SCAN relaxation, 5 runs (spin-polarised): from 75 s (8 atoms, 294 k-points, 7 steps) to 13 min (32 atoms, 80 k-points, 10 steps) on 16 vCPUs (Intel Xeon), summing to 24 min.", "r²SCAN single point, 4 runs (light settings): from 10 s (8 atoms, 256 k-points) to 37 s (16 atoms, 128 k-points, spin-polarised) on 4 vCPUs (Intel Xeon), summing to 94 s.", "r²SCAN single point, 9 runs (spin-polarised): from 11 s (16 atoms, 128 k-points, light settings) to 2.7 min (32 atoms, 256 k-points) on 16 vCPUs (Intel Xeon), summing to 5.4 min.", "r²SCAN single point with band energies (8 atoms, 1,024 k-points, bands at 160 k-points, spin-polarised): 35 s on 16 vCPUs (Intel Xeon).", "r²SCAN single point with density of states (8 atoms, 128 k-points, 1,024-point k-mesh for the density of states, spin-polarised): 36 s on 16 vCPUs (Intel Xeon).", "r²SCAN+SOC single point with density of states (8 atoms, 128 k-points, 1,024-point k-mesh for the density of states): 33 s on 16 vCPUs (Intel Xeon).", "Together these used 9.4 vCPU-hours."]}}